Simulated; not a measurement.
{"formula": "Co2Si", "space_group": "Pnma", "property": "dilute substitutional solute", "of": {"solute": "Rh"}, "method": {"name": "r²SCAN supercell, relaxed in a fixed cell and corrected for its strain", "program": "dft", "known_error": "In pure non-magnetic metals, plain r²SCAN missed 22 measured heats of solution by 0.13 eV on average and up to 0.5, 32 changes of volume by 0.6 Å³ and up to 3.8, with transition metals' the worst, and 18 bindings with a vacancy by 0.07 eV and up to 0.2, and all three heats at saturation were 0.3 to 0.7 eV too high; no compound was checked; no magnet was checked in this functional."}, "notes": ["Those differ slightly, which adds to the error of any difference between the runs, and can by itself fail a check.", "One atom of Rh took the place of one of Co or Si in a ferromagnetic supercell of 72 atoms that repeats every 9.3 Å, and the atoms were relaxed in the fixed cell. Each of three unlike sites was calculated.", "No site between the atoms was calculated. Each relaxation kept its starting symmetry, so a lower form with less would have been missed. Zero-point motion and the entropy of vibrations are left out.", "An element's sites are numbered in the order in which the structure lists them.", "The remaining notes are on the crystal's structure and ground state.", "r²SCAN puts the magnetic metals Cr, Fe and Co too low in energy beside many of their compounds, so one that has been made can seem unstable, most of all where that element is among its competing phases.", "r²SCAN can give a metal moments that are too large, or that the real one lacks, and can choose the wrong order."], "caution": "The crystal's structure or ground state is in some doubt; see the notes after the results.", "values": {"replaces": "Co", "site": ["Co", "4c", 0.1726, 0.25, 0.5633], "heat_of_solution_from_its_element_eV": -0.39, "chemical_potential_of_the_replaced_atom_for_that_heat_from_its_element_eV": 0.0, "heat_of_solution_at_saturation_eV": 0.4, "change_of_volume_Å3_per_solute_atom": 5.0}, "structure": {"cell": {"a": 4.853, "b": 3.705, "c": 6.966}, "sites": [["Co", "4c", 0.0353, 0.25, 0.2211], ["Co", "4c", 0.1726, 0.25, 0.5633], ["Si", "4c", 0.201, 0.25, 0.8961]], "relaxed_in": "r²SCAN", "starting_structure": "a measured one from the Crystallography Open Database"}, "ground_state": {"method": "r²SCAN", "program": "dft", "energy_above_hull_meV_per_atom": 4, "magnetic_order": "ferromagnetic"}, "notes_on_the_results": {"notes": ["Its heat of solution on Co2 is −0.39 eV, counted from fcc Rh (space group Fm-3m), so dissolving it gives off heat. That is for the growth of the host that favours the solute most, with a chemical potential, counted from the element at 0 K, of 0.00 eV for Co, in equilibrium with solid CoSi from the Materials Project. It would be −0.38 eV on Co1 and 1.22 eV on Si, in the growth that favours each. At saturation the heat on Co2 is 0.40 eV, with chemical potentials, counted from the elements at 0 K, of −0.79 eV for Rh and 0.00 eV for Co, in equilibrium with solid Co₃Si (structure by analogy) and solid Rh₃Si₂ from the Materials Project. That heat depends on how stable solid Co₃Si really is, for which only a predicted structure was used. The higher that is, the less dissolves.", "Relaxing moves the nearest atoms: 5 Si by 0.07 Å outwards on average; 8 Co by 0.04 Å outwards on average. By the cell's stress and the host's bulk modulus, each atom of Rh would swell the crystal by 5.0 Å³, or 48% of a mean atom's volume. For the fixed cell's strain, 0.02 eV has been taken off its energy there. The Rh has next to no moment. It changes the crystal's net moment by −0.40 μB.", "The remaining notes are on the crystal's structure and ground state.", "Learned potentials relaxed some other structures of this formula and put them higher, and DFT didn't calculate them, so one may still be lower."]}, "run_times": {"this_property": ["Choice of a supercell: 2 s on 16 vCPUs (AMD EPYC).", "r²SCAN single point, 8 runs (spin-polarised): from 69 s (12 atoms, 1,152 k-points) to 3.1 min (72 atoms, 24 k-points) on 16 vCPUs (AMD EPYC), summing to 20 min.", "r²SCAN single point, 3 runs (72 atoms, 192 k-points, spin-polarised): 9.3 to 10 min each on 32 vCPUs (AMD EPYC), summing to 29 min.", "r²SCAN relaxation in a fixed cell, 6 runs (72 atoms, 24 k-points, spin-polarised): from 3.3 min (4 steps) to 7.6 min (5 steps) on 16 vCPUs (AMD EPYC), summing to 27 min.", "r²SCAN single point (72 atoms, 24 k-points, spin-polarised): 13 min on 16 vCPUs (AMD EPYC).", "Together these used 32 vCPU-hours.", "Its runs, timed or not, include those on the perfect crystal, but not any shared ones behind its elements' energies and its competing phases."]}}